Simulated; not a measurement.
{"formula": "Ba2SnRuO6", "space_group": "Fm-3m", "property": "a calculation that gave no result", "of": {"calculation": "magnetocrystalline anisotropy", "settings": {"functional": "r2SCAN", "self-consistent": false}}, "method": {"name": "magnetocrystalline anisotropy, for the crystal as relaxed in r²SCAN", "program": "dft"}, "notes": ["The remaining notes are on the crystal's structure and ground state.", "Without a U, r²SCAN can turn an insulating oxide or halide with moments into a metal.", "The magnetic orders were compared without spin–orbit coupling, which is strong on Ru, and can change which is lowest.", "r²SCAN can give a metal moments that are too large, or that the real one lacks, and can choose the wrong order."], "caution": "The crystal's structure or ground state is in some doubt; see the notes after the results.", "structure": {"cell": {"a": 8.164}, "sites": [["Ba", "8c", 0.25, 0.25, 0.25], ["Sn", "4a", 0, 0, 0], ["Ru", "4b", 0.5, 0.5, 0.5], ["O", "24e", 0.2525, 0, 0]], "relaxed_in": "r²SCAN", "starting_structure": "a calculated one from the Alexandria database"}, "ground_state": {"method": "r²SCAN", "program": "dft", "energy_above_hull_meV_per_atom": 61, "magnetic_order": "antiferromagnetic"}, "notes_on_the_results": {"notes": ["The anisotropy is not settled, since the spins' response to spin–orbit coupling could not be solved.", "The remaining notes are on the crystal's structure and ground state.", "In its magnetic order, a distortion strains the crystal by up to 1.2% and shifts atoms by up to 0.04 Å, which is averaged out in the structure that is given."]}, "run_times": {"this_calculation": ["r²SCAN single point with force-theorem magnetic anisotropy, stopped by an error (20 atoms, 245 k-points, spin-polarised): 31 s on 16 vCPUs (AMD EPYC)."]}}